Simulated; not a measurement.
{"formula": "RbTl(SO4)2", "space_group": "R32", "property": "effective masses", "method": {"name": "r²SCAN without spin–orbit coupling or phonons, as the bare bands' conductivity masses, averaged over each edge's carriers at 300 K", "program": "The DFT code and BoltzTraP2 26.3.1", "known_error": "We have no test on bands as narrow as its holes', whose masses depend strongly on the functional, and whose real carriers often hop as small polarons, while in our tests the electrons' masses of 12 semiconductors were 8% off HSE06's."}, "notes": ["A carrier's mass is the harmonic mean over directions.", "The distance to the next band is the least at one k-point, among the states within 0.1 eV of the edge.", "A density-of-states mass gives the effective density of states at 300 K, and can lie under the conductivity mass where a band isn't parabolic.", "Coordinates of k are in the reciprocal axes of the conventional cell.", "The remaining notes are on the crystal's structure and ground state.", "A real form can lie above another if it is made at high pressure or temperature. DFT can also misrank two forms, as r²SCAN puts rutile above anatase, and hcp Co above bcc.", "The gap in r²SCAN is typically 20 to 30% too narrow, by our tests."], "values": {"electron_mass_mₑ": 1.9, "electron_masses_by_direction_mₑ": {"in the ab plane": 1.6, "along c": 2.7}, "electron_density_of_states_mass_mₑ": 1.6, "effective_density_of_conduction_states_at_300_K_per_cm3": 5.2e+19, "conduction_bottom_at": "Γ", "distance_to_the_next_conduction_band_eV": 4.42, "hole_mass_mₑ": 3.8, "hole_masses_by_direction_mₑ": {"in the ab plane": 4.7, "along c": 2.8}, "hole_density_of_states_mass_mₑ": 5.4, "effective_density_of_valence_states_at_300_K_per_cm3": 3.2e+20, "valence_top_at": "near k = (0, 0.02, 0.54)", "distance_to_the_next_valence_band_eV": 0.0}, "structure": {"cell": {"a": 4.903, "c": 25.857}, "sites": [["Rb", "3a", 0, 0, 0], ["Tl", "3b", 0, 0, 0.5], ["S", "6c", 0, 0, 0.2415], ["O", "6c", 0, 0, 0.2976], ["O", "18f", 0.0052, 0.7159, 0.2219]], "relaxed_in": "r²SCAN", "starting_structure": "a calculated one from the Materials Project"}, "ground_state": {"method": "r²SCAN", "program": "dft", "energy_above_hull_meV_per_atom": 13, "magnetic_order": "none"}, "notes_on_the_results": {"notes": ["The remaining notes are on the crystal's structure and ground state.", "The crystal lies 13 meV per atom above another structure of this formula, one from OQMD in space group C2."]}, "run_times": {"this_property": ["r²SCAN single point with band energies, 3 runs (12 atoms, 50 k-points): from 7 s (bands at 1 k-point) to 19 s (bands at 67 k-points) on 4 vCPUs (AMD EPYC), summing to 38 s.", "r²SCAN single point with band energies, 3 runs (12 atoms, 50 k-points): from 11 s (bands at 141 k-points) to 14 s (bands at 320 k-points) on 16 vCPUs (AMD EPYC), summing to 38 s.", "BoltzTraP2, band interpolation and Boltzmann transport (12 atoms, 5 bands, 226 irreducible k-points): 6 s on 4 vCPUs (AMD EPYC).", "Together these used 13 vCPU-minutes."]}}